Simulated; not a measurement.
{"formula": "Ti2Rh5Ir", "space_group": "Amm2", "property": "Mössbauer parameters", "of": {"nucleus": "193Ir"}, "method": {"name": "r²SCAN", "program": "dft", "known_error": "These runs use's own PAW data, which differ from the ground state's."}, "notes": ["Spin–orbit coupling is left out, which can move the gradients at and beside Ir. In our tests it moved some heavy elements' by next to nothing, and Bi's in Bi₂Se₃ by over half.", "The remaining notes are on the crystal's structure and ground state.", "The crystal lies 27 meV per atom above another structure of this formula, one from Alexandria in space group Pbam."], "values": {"sites": {"Ir": {"isomer_shift_mm_per_s": 1.14, "quadrupole_splitting_mm_per_s": -0.83, "Vzz_1e21_V_per_m2": -5.32, "asymmetry": 0.24, "Vzz_axis": "along c"}}}, "structure": {"cell": {"a": 4.346, "b": 5.455, "c": 9.48}, "sites": [["Ti", "2a", 0, 0, 0], ["Ti", "2b", 0.5, 0, 0.3348], ["Rh", "2a", 0, 0, 0.501], ["Rh", "4d", 0, 0.2494, 0.75], ["Rh", "4e", 0.5, 0.2486, 0.584], ["Ir", "2b", 0.5, 0, 0.8332]], "relaxed_in": "r²SCAN", "starting_structure": "a calculated one from the Open Quantum Materials Database"}, "ground_state": {"method": "r²SCAN", "program": "dft", "energy_above_hull_meV_per_atom": 27, "magnetic_order": "none"}, "notes_on_the_results": {"notes": ["The parameters are for atoms at rest. Velocities are for the γ ray of 73 keV. The splitting has the sign of eQVzz, for the ground level's tabulated quadrupole moment Q of +751 mb (Stone, IAEA, INDC(NDS)-0833, 2021).", "By Löwdin's projections in the DFT code, Ir's d orbitals hold 7.94 electrons, and dxy + dx²−y² − (dxz + dyz)/2 − dz² is +0.01, with z along the axis of Vzz. These counts move charge from anions to cations, so they compare only between sites with like neighbours, and to about 0.03 electron. A positive imbalance makes Vzz more positive, but uneven p orbitals, which aren't counted, often outweigh it.", "The isomer shift is against Ir metal, from the density at the nucleus by a straight line that is fitted to the measured shifts of 7 sites. So few sites make the known error itself unsure, and five of them are complex ions, which we calculated in salts of our own choice."]}, "run_times": {"this_property": ["r²SCAN single point with electric field gradients (8 atoms, 3,510 k-points): 2.8 min on 4 vCPUs (Intel Xeon).", "r²SCAN single point with electric field gradients on a coarser k-mesh as a check (8 atoms, 1,728 k-points): 2.2 min on 4 vCPUs (Intel Xeon).", "r²SCAN single point (8 atoms, 864 k-points): 1.7 min on 4 vCPUs (Intel Xeon).", "Together these used 27 vCPU-minutes."]}}